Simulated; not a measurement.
{"formula": "In4As3P", "space_group": "Pmm2", "property": "Raman spectrum", "method": {"name": "harmonic modes at Γ, from force constants by displacements in r²SCAN+rVV10, and Born charges and Raman tensors by perturbation theory in r²SCAN, with Placzek's formula for a powder's areas at 532 nm and 300 K, off resonance", "program": "The DFT code, with our own scripts for the modes, their symmetries and their areas", "known_error": "In our tests on 40 insulators, half of 110 measured Raman lines were met within 1.4%, and nine in ten within 7%."}, "notes": ["Strongest means of largest area. Widths aren't calculated, and a narrow line may stand taller.", "Only a few kinds of bond are examined in naming a mode's motion, so it may also stretch others."], "caution": "Some of these results are doubtful; see the notes after them.", "values": {"lines_allowed_by_symmetry": 21, "strongest_line_cm-1": null, "strongest_line_percent_of_area": null, "strongest_line_efficiency_1e-9_per_cm_per_sr": null, "total_efficiency_1e-9_per_cm_per_sr": null, "lines": [{"frequency_cm-1": 50, "symmetry": "B1", "area_percent_of_strongest": null, "kinetic_energy_and_motion": "In 68%, As 31%"}, {"frequency_cm-1": 51, "symmetry": "A2", "area_percent_of_strongest": null, "kinetic_energy_and_motion": "In 66%, As 34%"}, {"frequency_cm-1": 54, "symmetry": "B2", "area_percent_of_strongest": null, "kinetic_energy_and_motion": "In 73%, As 24%"}, {"frequency_cm-1": 59, "symmetry": "B1", "area_percent_of_strongest": null, "kinetic_energy_and_motion": "In 82%"}, {"frequency_cm-1": 75, "symmetry": "A1", "area_percent_of_strongest": null, "kinetic_energy_and_motion": "In 77%, As 19%"}, {"frequency_cm-1": 76, "symmetry": "B2", "area_percent_of_strongest": null, "kinetic_energy_and_motion": "In 75%, As 23%"}, {"frequency_cm-1": 128, "symmetry": "A1", "area_percent_of_strongest": null, "kinetic_energy_and_motion": "In 78%, As 21%"}, {"frequency_cm-1": 130, "symmetry": "B2", "area_percent_of_strongest": null, "kinetic_energy_and_motion": "In 84%"}, {"frequency_cm-1": 172, "symmetry": "A1", "area_percent_of_strongest": null, "kinetic_energy_and_motion": "In 100%"}, {"frequency_cm-1": 202, "symmetry": "A1", "area_percent_of_strongest": null, "kinetic_energy_and_motion": "As 85%, In 15%; stretches In–As"}, {"frequency_cm-1": 208, "symmetry": "B2", "area_percent_of_strongest": null, "kinetic_energy_and_motion": "As 73%, In 27%; stretches In–As"}, {"frequency_cm-1": 212, "symmetry": "A1", "area_percent_of_strongest": null, "kinetic_energy_and_motion": "As 72%, In 27%; stretches In–As"}, {"frequency_cm-1": 215, "symmetry": "B1", "area_percent_of_strongest": null, "kinetic_energy_and_motion": "As 64%, In 36%; stretches In–As"}, {"frequency_cm-1": 215, "symmetry": "A2", "area_percent_of_strongest": null, "kinetic_energy_and_motion": "As 66%, In 34%; stretches In–As"}, {"frequency_cm-1": 217, "symmetry": "B2", "area_percent_of_strongest": null, "kinetic_energy_and_motion": "As 64%, In 36%; stretches In–As"}, {"frequency_cm-1": 217, "symmetry": "B1", "area_percent_of_strongest": null, "kinetic_energy_and_motion": "As 66%, In 34%; stretches In–As"}, {"frequency_cm-1": 224, "symmetry": "B2", "area_percent_of_strongest": null, "kinetic_energy_and_motion": "As 71%, In 28%; stretches In–As"}, {"frequency_cm-1": 225, "symmetry": "A1", "area_percent_of_strongest": null, "kinetic_energy_and_motion": "As 70%, In 28%; stretches In–As"}, {"frequency_cm-1": 299, "symmetry": "B1", "area_percent_of_strongest": null, "kinetic_energy_and_motion": "P 84%, In 16%; stretches In–P"}, {"frequency_cm-1": 308, "symmetry": "A1", "area_percent_of_strongest": null, "kinetic_energy_and_motion": "P 88%; stretches In–P"}, {"frequency_cm-1": 312, "symmetry": "B2", "area_percent_of_strongest": null, "kinetic_energy_and_motion": "P 86%; stretches In–P"}], "optical_modes_by_where_symmetry_allows_them": {"Raman": "2A2", "Raman and infrared": "7A1 + 5B1 + 7B2"}, "mean_electronic_permittivity": 12.07}, "structure": {"cell": {"a": 4.264, "b": 8.531, "c": 6.032}, "sites": [["In", "1a", 0, 0, 0], ["In", "1b", 0, 0.5, 0.0151], ["In", "2h", 0.5, 0.2559, 0.4998], ["As", "1c", 0.5, 0, 0.2544], ["As", "2g", 0, 0.2536, 0.7538], ["P", "1d", 0.5, 0.5, 0.2532]], "relaxed_in": "r²SCAN+rVV10", "starting_structure": "a calculated one from the Materials Project"}, "ground_state": {"method": "r²SCAN+rVV10", "program": "dft", "energy_above_hull_meV_per_atom": 2, "magnetic_order": "none"}, "notes_on_the_results": {"notes": ["In r²SCAN+rVV10 the least direct gap is only 0.33 eV, under our limit of 0.7 eV, below which a response of third order depends strongly on the gap, and may not be converged. So the lines' areas are unsettled, and nothing that rests on them counts as a value.", "By the unsettled areas, the line of largest area, at 212 cm⁻¹ and of symmetry A1, has an efficiency of 3897 × 10⁻⁹ per cm and steradian, and 18% of the area of all the transverse lines. Together, they have 21910 × 10⁻⁹ per cm and steradian.", "The line at 215 cm⁻¹ is 80% as strong as the strongest, so a small error could make them change places.", "In the vibration at 212 cm⁻¹, with the largest move of an atom taken as 0.1 Å, the first-order changes of length include −0.07 to +0.11 Å for In–As (2.62 to 2.64 Å long).", "For the three strongest lines by the unsettled areas, the sites with at least 15% of the kinetic energy are: As2 (70%) in the A1 line at 212 cm⁻¹; As1 (61%) and In1 (33%) in the B1 line at 215 cm⁻¹; As2 (62%), In1 (17%) and In2 (17%) in the B2 line at 217 cm⁻¹. An element's sites are numbered in the structure's order.", "With a least direct gap of only 0.33 eV in r²SCAN+rVV10, the Raman strengths are rough, and in our test a gap of 1.2 eV gave ZnO the wrong strongest line. They grow fast as a gap narrows, so any error in the gap shows in them, and a laser of 2.33 eV that is near the real gap, or above it, gives other strengths, by resonance.", "Polar modes are given at their transverse frequencies, with only the Raman area that is scattered within about 15 cm⁻¹ of those. Their longitudinal and oblique waves scatter at other frequencies, up to 322 cm⁻¹, and are left out of the lines, the total and the shares.", "A separate calculation of its harmonic spectrum, by frozen waves, found no imaginary mode at its own wavevectors.", "The remaining notes are on the crystal's structure and ground state.", "In r²SCAN+rVV10, a gap as narrow as this crystal's is often half the real one, or less."]}, "run_times": {"this_property": ["r²SCAN+rVV10 finite-difference Γ-point phonons with their ground state (8 atoms, 180 k-points): 4.0 min on 4 vCPUs (AMD EPYC 9R45).", "r²SCAN DFPT permittivity and Born charges with their ground state (8 atoms, 180 k-points, further k-points of its own for the field's response): 1.7 min on 16 vCPUs (Intel Xeon).", "r²SCAN DFPT Raman tensors and χ⁽²⁾ with their ground state (8 atoms, 72 k-points, 624-point k-mesh for the density and further k-points of its own for the field's response): 15 min on 16 vCPUs (AMD EPYC).", "Together these used 4.6 vCPU-hours."]}}